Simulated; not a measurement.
{"material": "amorphous Ge₂₃Sb₁₈Se₄₁Te₁₈", "nominal_atomic_percent": {"Ge": 23.0, "Sb": 18.0, "Se": 41.0, "Te": 18.0}, "how_its_cells_were_made": "A learned potential (a NEP) cooled 6 melts of about 100 atoms (starting temperature 1200 K) at 0.7 K/ps, under 0.3 GPa, and another, PET-MAD, annealed them. VASP, in r²SCAN+rVV10 without spin, then relaxed each glass's atoms and volume at 0 K. The melts were cooled under a load, which was chosen to bring six trial glasses near their measured densities. So fast a quench leaves more disorder than a real glass has, and the composition may really crystallise or unmix.", "cell": "Number 1 of 6. One cell's values scatter about the glass's.", "atoms_in_the_cell": {"Ge": 23, "Sb": 18, "Se": 41, "Te": 18}, "structure": {"method": "A learned potential's quench, last relaxed in r²SCAN+rVV10 by our DFT code.", "cubic_cell_side_angstrom": 14.493, "positions_angstrom": {"Ge": [[5.58, 14.19, 0.29], [2.56, 12.91, 6.15], [14.14, 1.65, 11.74], [0.94, 2.09, 1.01], [8.34, 8.34, 3.2], [12.56, 12.8, 11.92], [4.48, 6.23, 8.27], [9.84, 9.75, 11.64], [3.01, 7.97, 11.41], [4.23, 2.73, 0.17], [4.03, 5.04, 6.09], [3.31, 3.71, 11.52], [11.1, 3.82, 12.32], [3.63, 9.33, 7.03], [4.39, 1.73, 6.57], [2.84, 12.27, 9.85], [1.6, 5.63, 3.57], [6.98, 14.17, 7.8], [10.13, 6.03, 11.82], [10.28, 6.91, 9.54], [7.86, 3.2, 13.67], [13.09, 13.75, 4.4], [9.9, 13.35, 9.04]], "Sb": [[14.22, 10.41, 12.1], [10.8, 1.24, 1.4], [8.17, 10.79, 6.29], [0.58, 8.59, 1.0], [5.27, 10.9, 13.83], [1.59, 10.7, 4.79], [14.45, 12.45, 0.98], [10.34, 5.96, 5.4], [13.88, 7.4, 7.05], [13.63, 12.9, 8.08], [0.42, 2.41, 4.79], [11.73, 9.63, 3.43], [8.64, 13.72, 12.79], [4.91, 7.33, 3.62], [6.49, 1.72, 3.14], [13.39, 5.64, 3.18], [9.79, 14.39, 5.32], [6.38, 7.02, 11.17]], "Se": [[5.38, 2.46, 12.59], [8.24, 0.49, 0.58], [10.4, 7.73, 2.19], [2.76, 3.25, 7.3], [12.74, 0.22, 10.33], [2.94, 6.82, 1.94], [5.67, 12.16, 1.6], [11.05, 13.47, 13.69], [10.4, 12.06, 6.87], [13.41, 2.99, 2.69], [12.99, 10.29, 0.51], [3.73, 0.14, 4.93], [7.91, 7.17, 5.19], [2.51, 3.41, 3.54], [8.74, 10.66, 3.71], [4.46, 6.83, 12.95], [13.25, 3.84, 11.3], [4.14, 11.82, 7.68], [5.07, 0.78, 8.64], [7.58, 12.47, 9.32], [11.13, 11.39, 10.43], [5.88, 4.92, 9.75], [5.68, 8.26, 7.87], [11.38, 13.17, 2.94], [5.8, 3.79, 1.69], [12.27, 0.73, 6.08], [5.2, 13.15, 12.56], [6.56, 8.04, 1.66], [1.25, 14.29, 7.64], [2.4, 6.69, 9.5], [13.6, 11.65, 5.52], [14.16, 8.47, 3.57], [0.88, 7.96, 12.44], [8.85, 8.84, 9.64], [1.97, 11.38, 2.31], [6.28, 2.79, 5.53], [2.21, 6.7, 5.63], [7.99, 5.91, 12.95], [0.64, 0.0, 3.53], [13.69, 1.08, 13.99], [3.38, 0.67, 1.02]], "Te": [[1.77, 11.96, 13.29], [10.6, 4.0, 0.36], [2.13, 4.18, 14.1], [8.29, 10.79, 13.59], [11.32, 8.04, 12.99], [13.66, 6.19, 0.38], [2.05, 1.32, 11.0], [8.95, 1.36, 7.67], [11.3, 8.52, 6.19], [9.22, 2.28, 11.4], [9.29, 2.47, 3.55], [9.32, 5.16, 7.92], [6.78, 13.09, 5.41], [4.64, 10.0, 4.53], [4.32, 10.14, 10.86], [0.66, 10.67, 9.3], [13.26, 4.79, 6.41], [12.83, 7.42, 9.69]]}}, "density": {"method": "The volume that VASP's r²SCAN+rVV10 gave after the learned potential's quench.", "known_error": "It was about 4% under the measured density in 32 chalcogenide glasses and films.", "g_per_cm3": 5.13}, "thermal_conductivity": {"method": "Calculated by the harmonic theory of Allen and Feldman, in r²SCAN+rVV10 without spin, by our plane-wave PAW DFT code. That relaxed the cell's atoms again at its volume, to 0.003 eV/Å, and found its force constants by perturbation theory, at 300 eV and Γ. They were interpolated to 4×4×4 wavevectors, with the long-ranged forces of the Born charges. A mode's diffusivity sums its couplings to the others by the heat flux, and we gave that sum's delta function a Gaussian's standard deviation of 0.35 meV, which is four spacings of the lower half of the modes. The modes have Bose–Einstein statistics, and the structure is frozen at every temperature. Anharmonicity, the long free paths of sound waves, any electrons' heat and a film's interfaces are left out.", "known_error": "It usually reads low, and it failed its check on changes. For about 35 chalcogenide glasses and films at room temperature, it gave a median of about 0.75 of the measured value, and 0.6 to 1.15 for eight in ten. Most bulk selenides read about 0.7, as did Ge₂Sb₂Te₅, the best-measured film, while one laboratory's films and two Te-rich glasses mostly read high. It followed the changes among bulk Ge–Ga–Se glasses, but among like tellurides it did worse than assuming none. Other temperatures are unchecked, and many such glasses soften or crystallise below 600 K.", "at_300_k_w_per_m_k": 0.164, "along_x_y_and_z_at_300_k_w_per_m_k": [0.186, 0.158, 0.148], "by_temperature_w_per_m_k": {"100 K": 0.149, "150 K": 0.158, "200 K": 0.161, "250 K": 0.163, "300 K": 0.164, "400 K": 0.165, "500 K": 0.165, "600 K": 0.166}}, "dielectric_response": {"method": "Perturbation theory in r²SCAN+rVV10 by our DFT code, on one shifted k-point, with the ions' part from the harmonic modes at Γ. One soft mode can dominate that part in a cell.", "known_error": "These weren't checked against measurements, and defect levels in a quenched cell's gap can inflate them. In 99 chalcogenide cells the electronic constant was a median 6% above that of a method in VASP, and the static one 9%. In this cell, the program warned that the k-points may be too few for this response.", "electronic_dielectric_constant": 13.2, "static_dielectric_constant": 28.7, "mean_born_charges_e": {"Ge": 2.35, "Sb": 3.34, "Se": -2.12, "Te": -1.53}}, "run_times": ["r²SCAN+rVV10 relaxation, perturbation theory with a field and Allen–Feldman sums in our DFT code (100 atoms): 1,061 s on 16 vCPUs (AMD EPYC)."]}